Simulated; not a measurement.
{"formula": "TlTaS3", "space_group": "Pnma", "property": "the gap in a hybrid whose exact exchange follows the crystal's screening at every distance", "method": {"name": "a range-separated dielectric-dependent hybrid, starting from the crystal as relaxed in r²SCAN", "program": "dft", "run_in": "DD-RSH-CAM with spin–orbit coupling", "in_general": "DD-RSH-CAM (Chen et al., 2018, Phys. Rev. Materials 2, 073803) has full exact exchange at short range, and at long range a share 1/ε∞, by r²SCAN. Elements beyond Ni bring spin–orbit coupling, except beside some lanthanides. Zero-point motion is omitted. On 37 semiconductors without O or Cu, at measured cells, its mean error was 0.16 eV, and plain HSE06's 0.22. Many oxides' gaps are 0.5 to 1 eV too wide. The DFT code gives the permittivity, the screening and the levels. Our own scripts fit the range, and find the band edges, taking levels between the k-mesh's points from a like hybrid of shorter range.", "caveats": ["Where a band edge is made of d levels whose shell isn't full, DD-RSH-CAM's gap can be far too wide: by 1 to 3 eV in the monoxides from MnO to NiO (Liu et al., 2020, J. Phys.: Condens. Matter 32, 015502). In our tests it is 0.7 eV too wide in TiO₂, whose shell is empty, and in LiCoO₂, whose cobalt has no moment, it is 6.5 eV where HSE06 gives 4.2."]}, "notes": ["The DFT code calculated the crystal as relaxed in r²SCAN, with no atom moved, and made its orbitals self-consistent in the dielectric-dependent hybrid DD-RSH-CAM. Here its share of exact exchange falls from 100% at short range to 10.7% at long range, and the rest is PBE's. The share is half way down when two electrons are 0.38 Å apart.", "Where a band edge is made of d levels whose shell isn't full, DD-RSH-CAM's gap can be far too wide: by 1 to 3 eV in the monoxides from MnO to NiO (Liu et al., 2020, J. Phys.: Condens. Matter 32, 015502). In our tests it is 0.7 eV too wide in TiO₂, whose shell is empty, and in LiCoO₂, whose cobalt has no moment, it is 6.5 eV where HSE06 gives 4.2."], "caution": "Some of these results are doubtful; see the notes after them.", "values": {"band_gap_by_DD-RSH-CAM_in_eV": 1.16, "excess_of_the_least_direct_gap_over_the_band_gap_by_DD-RSH-CAM_in_eV": 0.02, "electronic_permittivity_by_r²SCAN": 9.33, "inverse_range_of_the_screening_in_Å⁻¹": 1.25}, "structure": {"cell": {"a": 9.34, "b": 3.519, "c": 14.456}, "sites": [["Tl", "4c", 0.0253, 0.25, 0.1726], ["Ta", "4c", 0.3389, 0.25, 0.9305], ["S", "4c", 0.2461, 0.25, 0.7875], ["S", "4c", 0.3082, 0.25, 0.5], ["S", "4c", 0.479, 0.25, 0.0982]], "relaxed_in": "r²SCAN", "starting_structure": "a measured one from the Crystallography Open Database"}, "notes_on_the_results": {"notes": ["The share at long range is the inverse of the electronic permittivity, which by perturbation theory in r²SCAN is 9.33, the mean of the principal values 7.55, 8.00 and 12.43. One share is a rough description of screening that differs so much by direction.", "The inverse range, μ = 1.25 Å⁻¹, is fitted to the screening, as calculated at 1996 wavevectors in the random-phase approximation on r²SCAN's bands.", "Band gap in DD-RSH-CAM, with spin–orbit coupling: 1.16 eV, indirect, from a point near k = (0.08, 0, 0) to a point near k = (0.25, 0, 0). At their nearest, the two edges' k-points lie 0.11 Å⁻¹ apart. The least direct gap is 1.18 eV, at a point near k = (0.17, 0, 0). Without the coupling the band gap is the same. The change that the coupling makes was found on a coarser k-mesh. Here k is in the reciprocal axes of the conventional cell."]}, "run_times": {"this_calculation": ["r²SCAN DFPT permittivity and Born charges with their ground state (20 atoms, 84 k-points, 384-point k-mesh for the density and further k-points of its own for the field's response): 3.4 min on 16 vCPUs (AMD EPYC).", "RPA@r²SCAN dielectric matrix at one q-point with its ground state (20 atoms, 3 k-points, 1,982 empty bands, 150 eV screening cutoff): 1.9 min on 16 vCPUs (Intel Xeon).", "DD-RSH-CAM single point, 2 runs (20 atoms, 32 k-points): 64 s to 1.7 min each on 32 vCPUs (AMD EPYC).", "DD-RSH-CAM single point, 2 runs (20 atoms, 10 k-points): 38 to 43 s each on 16 vCPUs (AMD EPYC).", "DD-RSH-CAM's screened stand-in single point with band energies (20 atoms, 32 k-points, bands at 5 k-points): 5.5 min on 32 vCPUs (AMD EPYC).", "DD-RSH-CAM's screened stand-in single point with band energies (20 atoms, 10 k-points, bands at 5 k-points): 81 s on 16 vCPUs (AMD EPYC).", "r²SCAN+SOC single point with band energies (20 atoms, 36 k-points, with a search for the band edges over many further k-points): 18 s on 16 vCPUs (AMD EPYC).", "DD-RSH-CAM+SOC single point (20 atoms, 10 k-points): 7.5 min on 16 vCPUs (AMD EPYC).", "DD-RSH-CAM's screened stand-in+SOC single point with band energies (20 atoms, 10 k-points, bands at 3 k-points): 9.3 min on 32 vCPUs (AMD EPYC).", "Together these used 14 vCPU-hours."]}}